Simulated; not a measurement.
{"formula": "YAuTe2", "space_group": "P-42_1m", "property": "spin–orbit splittings at the band edges", "method": {"name": "r²SCAN with spin–orbit coupling", "program": "dft", "known_error": "In our tests on 11 semiconductors with no atom heavier than tellurium, r²SCAN's split-off energies were typically 5% under the measured ones (in Carrier and Wei, arXiv:cond-mat/0403409), while its gaps are usually too narrow, and its spin splittings have had only one test against measurement (Sakano et al., arXiv:1205.3005)."}, "notes": ["The bands, and so the gap, were made self-consistent with spin–orbit coupling, with no atom moved.", "Coordinates of k are in the reciprocal axes of the conventional cell.", "The remaining notes are on the crystal's structure and ground state.", "The ground state's two gaps alone don't show whether spin–orbit coupling has inverted the bands.", "Without spin–orbit coupling, a narrow gap in r²SCAN+rVV10 of a compound of Sb, Te, Hg or Tl can be too wide as well as too narrow.", "With spin–orbit coupling a gap in r²SCAN+rVV10 is usually too narrow, unless the bands are inverted, so it needn't be nearer the real one than the gap without."], "caution": "Some of these results are doubtful; see the notes after them.", "structure": {"cell": {"a": 6.794, "c": 4.901}, "sites": [["Y", "2c", 0, 0.5, 0.1727], ["Au", "2a", 0, 0, 0], ["Te", "4e", 0.1999, 0.6999, 0.6986]], "relaxed_in": "r²SCAN+rVV10", "starting_structure": "a calculated one from the Alexandria database"}, "values": {"r²SCAN_gap_without_the_coupling_eV": 0.47, "r²SCAN_gap_with_the_coupling_eV": 0.28, "valence_top_at": "near k = (0.02, 0, 0)", "conduction_bottom_at": "near k = (0.02, 0, 0)", "valence_spin_splitting_meV": 44, "valence_spin_splitting_coefficient_α_eV_Å": 1.2, "conduction_spin_splitting_meV": 19, "conduction_spin_splitting_coefficient_α_eV_Å": 0.73}, "ground_state": {"method": "r²SCAN+rVV10", "program": "dft", "energy_above_hull_meV_per_atom": 62, "magnetic_order": "none"}, "notes_on_the_results": {"notes": ["In so narrow a gap the coupling may have inverted the bands, which this calculation doesn't check.", "r²SCAN's gap with the coupling, 0.28 eV, is well under HSE06's with spin–orbit coupling, 0.60, which can make the spin splittings many times too large.", "Without the coupling, neither edge is a threefold level that lies clear of the other bands, so no split-off energy is given.", "Spins at the valence edge: the band's two branches lie 44 meV apart. The edge lies 0.019 Å⁻¹ from Γ, where time reversal makes them meet, and 13 meV higher than the band there. Near Γ they part by 2αk, with a linear coefficient α of 1.23 eV Å across [0 0 1] and next to nothing along it. The two branches carry next to no spin. What they have is about 6% of a full spin, and its share on one axis, 50%, doesn't count.", "Spins at the conduction edge: the band's two branches lie 19 meV apart. The edge lies 0.014 Å⁻¹ from Γ, where time reversal makes them meet, and 5.1 meV lower than the band there. Near Γ they part by 2αk, with a linear coefficient α of 0.73 eV Å across [0 0 1] and next to nothing along it. The spins turn the opposite way to k as k goes round the point, in Dresselhaus's pattern. Their component along any one axis makes up at most 50% of their squared length, with each direction of k weighted by its splitting squared. Rashba's pattern makes up 0% of the spins' squared length, with the same weights.", "The remaining notes are on the crystal's structure and ground state.", "Another structure of this formula, one from Alexandria in space group Cm, lies 18 meV per atom below the crystal."]}, "run_times": {"this_property": ["r²SCAN single point, 2 runs (8 atoms): 11 s (48 k-points) and 21 s (160 k-points) on 4 vCPUs (Intel Xeon).", "r²SCAN single point with band energies, 2 runs (8 atoms, 160 k-points): 27 s (bands at 10 k-points) and 45 s (bands at 77 k-points) on 4 vCPUs (Intel Xeon).", "r²SCAN+SOC single point with band energies (8 atoms, 72 k-points, with a search for the band edges over many further k-points): 35 s on 16 vCPUs (Intel Xeon).", "Together these used 16 vCPU-minutes."]}}